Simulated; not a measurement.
{"formula": "Mg3HgSe4", "space_group": "P-43m", "property": "effective masses", "method": {"name": "r²SCAN+rVV10 without spin–orbit coupling or phonons, as the bare bands' conductivity masses, averaged over each edge's carriers at 300 K", "program": "The DFT code and BoltzTraP2 26.3.1", "known_error": "In our tests against HSE06 with spin–orbit coupling, r²SCAN's mean masses were 8% off for the electrons of 12 semiconductors and 13% off for the holes of nine, which were mostly too light."}, "notes": ["The distance to the next band is the least at one k-point, among the states within 0.1 eV of the edge.", "Spin–orbit coupling on its heavy atoms can change the masses markedly.", "Spin–orbit coupling splits a degenerate valence top, and in our tests on nine cubic crystals made the holes' density-of-states mass 1.8 times lighter.", "The remaining notes are on the crystal's structure and ground state.", "The gap in r²SCAN+rVV10 is typically 20 to 30% too narrow, by our tests.", "With spin–orbit coupling a gap in r²SCAN+rVV10 is usually too narrow, so it needn't be nearer the real one than the gap without."], "values": {"electron_mass_mₑ": 0.18, "electron_density_of_states_mass_mₑ": 0.17, "effective_density_of_conduction_states_at_300_K_per_cm3": 1.8e+18, "conduction_bottom_at": "Γ", "distance_to_the_next_conduction_band_eV": 1.83, "hole_mass_mₑ": 1.1, "hole_density_of_states_mass_mₑ": 4.2, "effective_density_of_valence_states_at_300_K_per_cm3": 2.2e+20, "valence_top_at": "Γ", "distance_to_the_next_valence_band_eV": 0.0}, "structure": {"cell": {"a": 5.979}, "sites": [["Mg", "3c", 0, 0.5, 0.5], ["Hg", "1a", 0, 0, 0], ["Se", "4e", 0.2575, 0.2575, 0.2575]], "relaxed_in": "r²SCAN+rVV10", "starting_structure": "a calculated one, made by putting other elements into a structure from the Materials Project or the Crystallography Open Database and relaxing it with the learned potential PET-OMat"}, "ground_state": {"method": "r²SCAN+rVV10", "program": "dft", "energy_above_hull_meV_per_atom": 31, "magnetic_order": "none"}, "notes_on_the_results": {"notes": ["Three bands meet at the valence top."]}, "run_times": {"this_property": ["r²SCAN+rVV10 single point with band energies, 2 runs (8 atoms, 54 k-points): 6 s (bands at 1 k-point) and 9 s (bands at 19 k-points) on 4 vCPUs (AMD EPYC).", "r²SCAN+rVV10 single point with band energies, 5 runs (8 atoms, 54 k-points): from 8 s (bands at 94 k-points) to 15 s (bands at 320 k-points) on 16 vCPUs (AMD EPYC), summing to 55 s.", "BoltzTraP2, band interpolation and Boltzmann transport (8 atoms, 4 bands, 558 irreducible k-points): 16 s on 4 vCPUs (AMD EPYC).", "Together these used 17 vCPU-minutes."]}}